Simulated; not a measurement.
{"formula": "Ba3P3O10Cl", "space_group": "Pca2_1", "property": "relaxed structure and ground state", "method": {"name": "LAK", "program": "VASP 6.6.1", "in_general": "The crystal is relaxed with density functional theory in VASP, a plane-wave PAW code, using LAK, a meta-GGA functional, with spin. DFT starts from a learned potential's guess (PET-MAD or PET-OMat) where that lies near the starting structure, and from the starting structure too where the guess goes far. A few collinear magnetic orders are tried wherever a moment survives, and the relaxation keeps the starting symmetry unless such an order lowers it. All this is at 0 K, for perfectly ordered crystals, without zero-point energy, spin–orbit coupling, a Hubbard U or long-range dispersion forces. VASP gives the energies, forces and stresses, and our own optimiser moves the atoms and the cell, with the stress corrected for the finite cutoff."}, "structure": {"cell": {"a": 14.319, "b": 5.636, "c": 14.22}, "sites": [["Ba", "4a", 0.0579, 0.0121, 0], ["Ba", "4a", 0.1836, 0.5019, 0.4262], ["Ba", "4a", 0.2024, 0.9983, 0.7122], ["P", "4a", 0.0322, 0.4989, 0.6537], ["P", "4a", 0.0825, 0.5122, 0.8596], ["P", "4a", 0.1785, 0.4899, 0.1301], ["O", "4a", 0.0085, 0.5146, 0.9354], ["O", "4a", 0.0223, 0.5352, 0.7635], ["O", "4a", 0.0484, 0.2427, 0.6312], ["O", "4a", 0.0683, 0.4116, 0.1235], ["O", "4a", 0.0982, 0.6756, 0.6111], ["O", "4a", 0.1374, 0.2819, 0.8565], ["O", "4a", 0.1456, 0.7293, 0.8635], ["O", "4a", 0.187, 0.7319, 0.0845], ["O", "4a", 0.2085, 0.4852, 0.2315], ["O", "4a", 0.2208, 0.2899, 0.0718], ["Cl", "4a", 0.1204, 0.9985, 0.3595]], "relaxed_in": "LAK", "starting_structure": "a measured one from the Crystallography Open Database", "before_relaxation": {"space_group": "Pca2_1", "cell": {"a": 14.277, "b": 5.597, "c": 14.159}, "sites": [["Ba", "4a", 0.0577, 0.0127, 0], ["Ba", "4a", 0.1829, 0.4991, 0.4269], ["Ba", "4a", 0.2027, 0.9973, 0.7132], ["P", "4a", 0.0349, 0.5034, 0.6515], ["P", "4a", 0.0852, 0.5137, 0.8594], ["P", "4a", 0.1774, 0.4913, 0.1316], ["O", "4a", 0.0082, 0.5182, 0.9326], ["O", "4a", 0.0298, 0.5447, 0.7604], ["O", "4a", 0.0508, 0.2467, 0.6299], ["O", "4a", 0.0676, 0.4099, 0.1254], ["O", "4a", 0.098, 0.6797, 0.605], ["O", "4a", 0.1385, 0.2804, 0.8571], ["O", "4a", 0.1481, 0.7301, 0.8671], ["O", "4a", 0.1841, 0.7352, 0.0879], ["O", "4a", 0.208, 0.4827, 0.2329], ["O", "4a", 0.2205, 0.2921, 0.0728], ["Cl", "4a", 0.1205, 0.9963, 0.3612]]}}, "values": {"volume_Å3_per_atom": 16.88, "density_g_per_cm3": 4.05, "formation_energy_eV_per_atom": -2.973, "band_gap_eV": 5.78, "least_direct_gap_eV": 5.78, "magnetic_order": "none"}, "measured": ["Measured at an unlisted temperature: a = 14.277 Å, b = 5.597 Å and c = 14.159 Å (Yu et al., Journal of the American Chemical Society, 2013; COD 4120694). The relaxed volume is 1.4% larger. In the measured cell, the relaxed fractional coordinates put every atom within 0.13 Å of its measured place."], "notes_on_the_results": {"notes": ["Relaxed Ba₃P₃O₁₀Cl: space group Pca2_1, 68 atoms in the primitive cell, 16.88 Å³ per atom, 4.05 g/cm³", "Neighbours: Ba1 has 9 O at 2.71 to 3.25 Å and 1 Cl at 3.24 Å [1 more O at 3.82 Å]. Ba2 has 7 O at 2.76 to 3.19 Å and 2 Cl at 3.09 and 3.13 Å [2 more O at 3.75 to 3.79 Å]. Ba3 has 8 O at 2.75 to 3.17 Å and 1 Cl at 3.29 Å [1 more O at 3.74 Å]. P1, P2 and P3 have 4 O at 1.50 to 1.64 Å. O1, O5, O6, O9 and O10 have 1 P at 1.50 to 1.52 Å and 3 Ba at 2.76 to 3.25 Å. O2 has 2 P at 1.58 and 1.62 Å (141° apart). O3 has 1 P at 1.50 Å and 2 Ba at 2.80 and 2.84 Å. O4 has 2 P at 1.58 and 1.64 Å (141° apart) and 1 Ba at 2.86 Å. O7 has 1 P at 1.52 Å and 3 Ba (1 at 2.75, 1 at 2.81 and 1 at 2.90 Å). O8 has 1 P at 1.52 Å and 3 Ba (1 at 2.71, 1 at 2.84 and 1 at 3.19 Å). Cl has 4 Ba at 3.09 to 3.29 Å. The shortest Ba–P distance is 3.46 Å.", "Formation energy: −2.973 eV per atom, from bcc Ba (space group Im-3m), black P (space group Cmce; measured enthalpies usually start from red P or else from white P, which lies higher), O₂ molecules and Cl₂ molecules.", "Magnetism: no moments survive from a start with parallel spins.", "Band gap (LAK): 5.78 eV, direct, at Γ."]}, "run_times": {"this_calculation": ["The learned potential PET-MAD, first guess at the structure, which DFT may not use (68 atoms): 23 s on 4 vCPUs (Intel Xeon).", "VASP, LAK single point, 2 runs (68 atoms): 17 min (4 k-points, spin-polarised, light settings) and 33 min (24 k-points) on 16 vCPUs (AMD EPYC).", "The learned potential PET-OMat, finite-difference Hessian to precondition DFT's relaxation (68 atoms): 26 s on 4 vCPUs (AMD EPYC).", "VASP, LAK relaxation (68 atoms, 4 k-points, 6 steps): 47 min on 16 vCPUs (AMD EPYC).", "VASP, LAK single point with band energies (68 atoms, 8 k-points, bands at 28 k-points): 79 min on 16 vCPUs (AMD EPYC).", "Together these used 47 vCPU-hours."]}}